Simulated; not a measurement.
{"material": "amorphous Hf₀.₈Y₀.₂O₁.₉ on Si₃Ge", "family": "amorphous insulators on silicon, germanium and other cubic channels", "design": {"channel": "Si3Ge", "host": "Hf", "guest": "Y", "share": 0.2, "nitrogen": 0}, "what": "one cell of amorphous Hf₀.₈Y₀.₂O₁.₉", "formula": "Hf24Y6O57", "method": "Quenched from the melt with the learned potential PET-MAD, which also gave the vibrations, and relaxed with its cell in r²SCAN (our DFT code). The gap with vibrations is from one snapshot, so its difference from the gap at rest is noisy. A gap is at Γ. It passes over one filled level for every 20 anions, and up to as many empty ones that are spread over fewer than ten atoms. The optical permittivity is from r²SCAN in VASP.", "check_against_measurements": {"summary": "This method failed its check, against internal photoemission from one group on 12 channels and photoemission from seven groups on silicon. Between channels, a change in the insulator's conduction edge over the channel's valence edge was 0.68 eV off (root mean square), where 0.5 was allowed and predicting no change gives 0.70. A change of insulator was 0.69 eV off for electrons, against 0.64, and 0.87 for holes, against 0.92. Without silica, both were about twice as far off as predicting no change. Against internal photoemission, the conduction edges of insulators other than silica lay 0.5 eV too low on silicon, on average, and 0.5 eV too high on germanium. Barriers for holes were 0.7 eV too high on average, and Al₂O₃'s and HfO₂'s on silicon 0.9 to 2.3 eV too high. Nine of the alloy channels weren't compared, SiGe among them. The channel's gap, which the barrier for electrons subtracts, is unchecked, as are the density, the permittivity and the bonds.", "properties": {}}, "caveats": ["By our own rule, a cell is partly crystallised if its cations' strongest Bragg peak is over half a perfect crystal's. Glassy ones have 0.15 to 0.4 of it, and some lie between.", "The hybrid's gaps of these glasses can miss those of real films by about 2 eV either way. Silica's is 9.9 eV against a measured 8.9 (Afanas'ev and Stesmans, 2000)."], "quench_ps": 13.8, "partly_crystallised": true, "density_g_cm3": 8.553, "optical_permittivity_zz": 4.242, "gap_ev": {"r2scan": 4.53, "hse06": 5.632, "dielectric_dependent_pbe0": 6.262, "dielectric_dependent_pbe0_with_vibrations": 6.224}, "cations": {"Hf": {"anions_around": 6.375, "median_bond_angstrom": 2.108}, "Y": {"anions_around": 8.0, "median_bond_angstrom": 2.358}}, "largest_force_left_ev_angstrom": 0.027, "structure_from_learned_potential": {"lattice_angstrom": [[10.371, 0.0, 0.0], [0.0, 10.371, 0.0], [0.0, 0.0, 10.371]], "sites_fractional": [["O", 0.551, 0.7685, 0.3742], ["Hf", 0.3462, 0.0638, 0.8151], ["O", 0.8476, 0.8631, 0.7937], ["O", 0.0303, 0.467, 0.3302], ["Hf", 0.5396, 0.2495, 0.6402], ["O", 0.9169, 0.3332, 0.1293], ["O", 0.9398, 0.8298, 0.0236], ["O", 0.9511, 0.1043, 0.8354], ["Hf", 0.2702, 0.0773, 0.1433], ["O", 0.4654, 0.226, 0.834], ["Hf", 0.2752, 0.7435, 0.7038], ["Hf", 0.7748, 0.7557, 0.9711], ["O", 0.4335, 0.0396, 0.0009], ["O", 0.6267, 0.084, 0.1673], ["Y", 0.0668, 0.917, 0.8457], ["Hf", 0.8151, 0.7078, 0.666], ["O", 0.9278, 0.5771, 0.7664], ["Hf", 0.5181, 0.8798, 0.5459], ["O", 0.2106, 0.6717, 0.2236], ["O", 0.9789, 0.0724, 0.5453], ["O", 0.4722, 0.5249, 0.2222], ["O", 0.1079, 0.8405, 0.6422], ["Hf", 0.5333, 0.2401, 0.0165], ["O", 0.7298, 0.8599, 0.5556], ["O", 0.8948, 0.3383, 0.6425], ["Y", 0.7708, 0.4284, 0.4991], ["Hf", 0.1583, 0.9796, 0.5075], ["O", 0.3394, 0.6033, 0.8642], ["O", 0.1831, 0.082, 0.3299], ["O", 0.7321, 0.1998, 0.9555], ["O", 0.1554, 0.2457, 0.1432], ["Hf", 0.2754, 0.407, 0.5612], ["Hf", 0.5362, 0.9114, 0.1187], ["O", 0.3845, 0.2444, 0.513], ["Hf", 0.7859, 0.1871, 0.1723], ["O", 0.5742, 0.4435, 0.9603], ["O", 0.1138, 0.5446, 0.0273], ["Hf", 0.7881, 0.044, 0.483], ["O", 0.4327, 0.4304, 0.6657], ["O", 0.1951, 0.0807, 0.6867], ["O", 0.1871, 0.1032, 0.9454], ["O", 0.169, 0.8971, 0.0957], ["O", 0.5937, 0.0335, 0.4445], ["Hf", 0.0434, 0.2309, 0.6805], ["O", 0.1772, 0.5813, 0.6388], ["O", 0.0002, 0.352, 0.8777], ["O", 0.4754, 0.0268, 0.6748], ["O", 0.6543, 0.3998, 0.7095], ["Y", 0.1005, 0.6519, 0.4238], ["O", 0.716, 0.1183, 0.6661], ["Hf", 0.5155, 0.5543, 0.7836], ["Hf", 0.1064, 0.5194, 0.8222], ["O", 0.399, 0.2361, 0.1509], ["O", 0.933, 0.7023, 0.244], ["O", 0.8267, 0.919, 0.3263], ["O", 0.6255, 0.291, 0.4707], ["O", 0.6693, 0.7427, 0.139], ["O", 0.8145, 0.5597, 0.0322], ["Hf", 0.765, 0.0446, 0.832], ["Hf", 0.9719, 0.5282, 0.158], ["O", 0.6637, 0.9212, 0.955], ["O", 0.3235, 0.8538, 0.52], ["Y", 0.0507, 0.2517, 0.3261], ["Hf", 0.2394, 0.7159, 0.0314], ["Hf", 0.7574, 0.7269, 0.3731], ["Hf", 0.0344, 0.2112, 0.0035], ["O", 0.1897, 0.3564, 0.7377], ["Hf", 0.3916, 0.6683, 0.3012], ["O", 0.0872, 0.8568, 0.3749], ["O", 0.3065, 0.5553, 0.433], ["O", 0.1254, 0.2925, 0.5119], ["Y", 0.495, 0.1866, 0.3358], ["O", 0.6877, 0.6144, 0.5506], ["Y", 0.7979, 0.4203, 0.8508], ["O", 0.6452, 0.3265, 0.1739], ["O", 0.752, 0.5387, 0.3019], ["O", 0.4098, 0.987, 0.2479], ["O", 0.1284, 0.7158, 0.8597], ["Hf", 0.6403, 0.5193, 0.1418], ["Hf", 0.9935, 0.888, 0.2067], ["O", 0.6909, 0.6487, 0.8219], ["O", 0.4147, 0.7569, 0.1034], ["O", 0.4741, 0.7247, 0.6781], ["O", 0.8383, 0.1957, 0.3566], ["O", 0.9077, 0.6743, 0.4981], ["O", 0.2971, 0.8786, 0.8449], ["O", 0.9438, 0.0754, 0.1241]]}, "structure_after_r2scan": {"lattice_angstrom": [[10.726, 0.026, 0.179], [0.026, 10.206, 0.028], [0.179, 0.028, 10.164]], "sites_fractional": [["O", 0.5542, 0.7787, 0.3661], ["Hf", 0.342, 0.0686, 0.8132], ["O", 0.8534, 0.863, 0.7848], ["O", 0.0084, 0.4614, 0.3388], ["Hf", 0.5403, 0.2498, 0.6385], ["O", 0.9098, 0.3275, 0.1287], ["O", 0.9371, 0.8393, 0.0178], ["O", 0.957, 0.1023, 0.8384], ["Hf", 0.2728, 0.0815, 0.145], ["O", 0.4624, 0.2293, 0.8359], ["Hf", 0.2824, 0.7376, 0.7027], ["Hf", 0.7811, 0.755, 0.9685], ["O", 0.4325, 0.0334, 0.997], ["O", 0.6218, 0.0853, 0.1616], ["Y", 0.0735, 0.9133, 0.8464], ["Hf", 0.8103, 0.7091, 0.6608], ["O", 0.9237, 0.5837, 0.7681], ["Hf", 0.5187, 0.8855, 0.5406], ["O", 0.2177, 0.6601, 0.2307], ["O", 0.9818, 0.0757, 0.5356], ["O", 0.4814, 0.5305, 0.2431], ["O", 0.1159, 0.8318, 0.6422], ["Hf", 0.5356, 0.238, 0.0147], ["O", 0.72, 0.8605, 0.5562], ["O", 0.8974, 0.3368, 0.638], ["Y", 0.7746, 0.4213, 0.4894], ["Hf", 0.16, 0.972, 0.5056], ["O", 0.3542, 0.6109, 0.8719], ["O", 0.1781, 0.0746, 0.3261], ["O", 0.733, 0.2027, 0.9534], ["O", 0.1517, 0.2491, 0.1493], ["Hf", 0.28, 0.403, 0.5699], ["Hf", 0.5345, 0.9103, 0.1189], ["O", 0.3866, 0.2412, 0.5167], ["Hf", 0.7822, 0.1827, 0.173], ["O", 0.5743, 0.4447, 0.9626], ["O", 0.1014, 0.5405, 0.0334], ["Hf", 0.7888, 0.0431, 0.4852], ["O", 0.4341, 0.4318, 0.6691], ["O", 0.191, 0.0781, 0.6844], ["O", 0.1894, 0.1041, 0.9491], ["O", 0.1692, 0.8895, 0.0939], ["O", 0.6028, 0.0448, 0.4436], ["Hf", 0.0439, 0.2311, 0.68], ["O", 0.1763, 0.5768, 0.646], ["O", 0.9909, 0.3496, 0.8758], ["O", 0.4723, 0.0341, 0.6696], ["O", 0.6547, 0.3993, 0.7073], ["Y", 0.0975, 0.64, 0.4281], ["O", 0.7172, 0.1182, 0.6694], ["Hf", 0.5203, 0.5564, 0.7824], ["Hf", 0.0916, 0.5203, 0.8246], ["O", 0.3976, 0.2396, 0.1476], ["O", 0.9316, 0.7046, 0.2363], ["O", 0.8294, 0.9222, 0.3248], ["O", 0.6173, 0.3052, 0.466], ["O", 0.6693, 0.7412, 0.1364], ["O", 0.8115, 0.5568, 0.0272], ["Hf", 0.7755, 0.0449, 0.8334], ["Hf", 0.9552, 0.5227, 0.162], ["O", 0.6702, 0.9231, 0.9545], ["O", 0.3287, 0.852, 0.5119], ["Y", 0.0418, 0.2432, 0.3362], ["Hf", 0.2448, 0.7064, 0.0372], ["Hf", 0.7564, 0.7267, 0.3674], ["Hf", 0.038, 0.2132, 0.0079], ["O", 0.1861, 0.3518, 0.7467], ["Hf", 0.39, 0.6767, 0.3123], ["O", 0.086, 0.848, 0.3754], ["O", 0.3056, 0.558, 0.444], ["O", 0.1334, 0.2966, 0.5101], ["Y", 0.4979, 0.1954, 0.333], ["O", 0.6922, 0.6133, 0.5391], ["Y", 0.7946, 0.4164, 0.8469], ["O", 0.6442, 0.325, 0.1762], ["O", 0.7599, 0.5366, 0.2911], ["O", 0.4092, 0.9921, 0.2522], ["O", 0.1389, 0.7103, 0.8653], ["Hf", 0.6362, 0.5212, 0.1419], ["Hf", 0.998, 0.8878, 0.2051], ["O", 0.6892, 0.6517, 0.8204], ["O", 0.4131, 0.7576, 0.1101], ["O", 0.4772, 0.726, 0.6713], ["O", 0.8287, 0.2026, 0.3613], ["O", 0.9062, 0.684, 0.4926], ["O", 0.2964, 0.8812, 0.8359], ["O", 0.946, 0.0777, 0.13]]}, "run_times": ["r²SCAN and HSE06 on the channel's crystal in our DFT code (8 atoms): 120 s on 16 vCPUs (Intel Xeon).", "melt, quench and vibrations of the glass with PET-MAD, 6 runs (87 atoms): 1,227 to 1,283 s each on 4 vCPUs (AMD EPYC).", "r²SCAN relaxation of the glass in our DFT code, 6 runs (87 atoms): 89 to 566 s each on 16 vCPUs (AMD EPYC, Intel Xeon).", "levels of the glass in our DFT code, once with HSE06 and twice with dielectric-dependent PBE0, 6 runs (87 atoms): 328 to 394 s each on 16 vCPUs (AMD EPYC).", "melt and quench of the insulator on the channel with PET-MAD, 10 runs (220 atoms): 498 to 1,684 s each on 16 vCPUs (AMD EPYC, Intel Xeon).", "r²SCAN relaxation of the stack in our DFT code, 10 runs (220 atoms): 147 to 300 s each on 16 vCPUs (AMD EPYC, Intel Xeon)."]}